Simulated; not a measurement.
{"formula": "Sr2TbAlSe5", "space_group": "Cmc2_1", "property": "point defect", "of": {"defect": "interstitial H"}, "method": {"name": "HSE06 supercell at one k-point, with the atoms held where r²SCAN+rVV10 left them after a search in PBEsol, and corrected for its size", "program": "VASP 6.6.1, with our DFT code for the band gap and the permittivities, and pydefect 0.10.1 for the correction", "known_error": "Hydrogen's levels were 0.09 eV from measured ones on average in eight semiconductors."}, "notes": ["Charges from +1 to −1 were calculated, in a supercell of 54 atoms whose images lie 11.0 Å apart. There, at one mean-value k-point, away from Γ, VASP relaxed eleven defect structures with PBEsol, and then, with r²SCAN+rVV10, the best at each charge that the defect held. A relaxation stops, often at its first step in the second functional, once it is predicted to gain under 4 meV more in the first or 8 meV in the second, and that gain is counted. One that runs out of steps may have up to 50 meV left. The size correction (after Kumagai and Oba) uses a static permittivity of 12.5 to 13.1 by axis.", "Only its likeliest places were calculated, so a lower one may have been missed. Only the nearest neighbours are listed, so longer bonds may be left out.", "The remaining notes are on the crystal's structure and ground state.", "Tb is calculated as trivalent, with its 4f electrons held in the core, so their moment and levels are left out. Its PAW file is pslibrary's, regenerated with an added f projector that was set by agreement with VASP.", "The gap in r²SCAN+rVV10 is usually too narrow, but the 4f levels that are left out, above all Pr's and Tb's, can really lie inside a wide gap, and make the real one narrower still."], "caution": "Some of these results are doubtful; see the notes after them.", "structure": {"cell": {"a": 4.088, "b": 18.367, "c": 12.823}, "sites": [["Sr", "4a", 0, 0.1168, 0], ["Sr", "4a", 0, 0.1248, 0.3561], ["Tb", "4a", 0, 0.2064, 0.655], ["Al", "4a", 0, 0.4425, 0.2549], ["Se", "4a", 0, 0.0423, 0.6505], ["Se", "4a", 0, 0.2941, 0.0053], ["Se", "4a", 0, 0.3166, 0.3137], ["Se", "4a", 0, 0.356, 0.6761], ["Se", "4a", 0, 0.4975, 0.9148]], "relaxed_in": "r²SCAN+rVV10", "starting_structure": "a calculated one from the Alexandria database"}, "values": {"host_band_gap_eV": 2.46, "stable_charges": [1, -1], "transition_levels": [{"charges": "+1/-1", "above_valence_band_eV": 1.7, "below_conduction_band_eV": 0.76}]}, "ground_state": {"method": "r²SCAN+rVV10", "program": "our DFT code", "energy_above_hull_meV_per_atom": 8, "magnetic_order_without_4f_moments": "none"}, "notes_on_the_results": {"notes": ["VASP then ran HSE06 on three of the defect's structures and on the perfect cell, with the atoms held. Those are the states that were stable in r²SCAN or might become so, and the hybrid hasn't tested any other charge. The valence-band top is the perfect cell's highest level, moved by r²SCAN's step from its k-point to the true top, and the gap of 2.5 eV is HSE06's by our DFT code. The 4f electrons of Tb are held in the core, so any band edge, level or trapping that they would bring is left out.", "As the Fermi level rises through the gap, the defect's charge goes from +1 to −1. (+1/−1) lies 1.70 eV above the valence-band top and 0.76 eV below the conduction-band bottom. It takes more than one electron at once (negative U), and there the charge 0 lies 0.72 eV higher by a hydrogen-like estimate.", "Counting from the valence-band top, the study from r²SCAN+rVV10's energies, in the same gap, has (+1/−1) at 1.66 eV.", "At a charge of +1, it has 1 Se at 1.55 Å. At a charge of −1, it has 2 Al at 2.04 to 2.21 Å, 1 Tb at 2.35 Å and 1 Sr at 2.37 Å.", "HSE06 often makes so wide a gap too narrow, by a few tenths of an eV or, in the widest, by over 2 eV, so levels may lie further from one edge or both than is given, and one just inside the true gap may be missed."]}, "run_times": {"this_property": ["Our DFT code, r²SCAN single point, 2 runs (18 atoms): 32 s (20 k-points) and 84 s (80 k-points) on 4 vCPUs (Intel Xeon).", "Our DFT code, r²SCAN single point with band energies (18 atoms, 20 k-points, bands at 48 k-points): 29 s on 16 vCPUs (Intel Xeon).", "Our DFT code, r²SCAN single point with band energies, 2 runs (18 atoms): 26 s (20 k-points, bands at 9 k-points) and 61 s (81 k-points, bands at 4 k-points) on 4 vCPUs (Intel Xeon).", "Our DFT code, HSE06 single point (18 atoms, 20 k-points): 3.3 min on 16 vCPUs (Intel Xeon).", "Our DFT code, r²SCAN DFPT Γ-point phonons, permittivity and Born charges with their ground state (18 atoms, 40 k-points, 384-point k-mesh for the field's response in a reduced basis): 40 min on 16 vCPUs (Intel Xeon).", "pydefect, finite-size charge corrections, 13 runs: 2 to 3 s each on 4 vCPUs (AMD EPYC), summing to 29 s.", "Its runs, timed or not, include those on the perfect crystal, and the semilocal search for the defect's structures."]}}